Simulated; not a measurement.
{"formula": "Ag3OsCl2F6", "space_group": "C2/m", "property": "band gap", "method": {"name": "HSE06, without phonons or spin–orbit coupling", "program": "dft", "known_error": "In our one test on a magnet of a 4d or 5d metal HSE06's gap was about 2 eV wider than the measured one, and in 44 magnetic insulators of 3d metals it missed by 0.7 eV on average."}, "notes": ["Whether the gap is direct is judged in the zone of the magnetic cell, which is twice as large as the crystal's primitive cell and folds its bands.", "Spin–orbit coupling, which is left out, may change this gap.", "The remaining notes are on the crystal's structure and ground state.", "The magnetic orders were compared without spin–orbit coupling, which is strong on Os, and can change which is lowest.", "r²SCAN can choose the wrong magnetic order, or give one to a crystal that really has none."], "structure": {"cell": {"a": 13.401, "b": 6.974, "c": 4.568, "beta": 92.09}, "sites": [["Ag", "2a", 0, 0, 0], ["Ag", "4f", 0.25, 0.25, 0.5], ["Os", "2d", 0, 0.5, 0.5], ["Cl", "4i", 0.1817, 0, 0.1661], ["F", "4i", 0.3865, 0, 0.7342], ["F", "8j", 0.063, 0.3045, 0.7277]], "relaxed_in": "r²SCAN", "starting_structure": "a calculated one from the Alexandria database"}, "values": {"band_gap_eV": 2.04, "gap_type": "indirect", "least_direct_gap_eV": 2.07, "band_gap_with_spin_orbit_eV": null}, "ground_state": {"method": "r²SCAN", "program": "dft", "energy_above_hull_meV_per_atom": 4, "band_gap_eV": 1.1, "band_gap_with_spin_orbit_eV": 0.84, "magnetic_order": "antiferromagnetic"}, "notes_on_the_results": {"notes": ["HSE06 with spin–orbit coupling isn't set up here for magnets. The change that the coupling makes in r²SCAN would leave a gap of 1.78 eV, but what it does to this partly filled shell there needn't hold in HSE06."]}, "run_times": {"this_property": ["HSE06 single point with band energies (24 atoms, 3×3×3 k-mesh, bands at 8 k-points, spin-polarised): 1.8 min on 16 vCPUs (Intel Xeon)."]}}